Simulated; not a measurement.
{"formula": "Ca2TaN3", "space_group": "Cmc2_1", "property": "orbital make-up of the electronic states", "method": {"name": "r²SCAN, with Löwdin's projections of the states", "program": "our DFT code", "known_error": "In our tests on 61 crystals, our DFT code and VASP agreed within 0.05 eV on a centre and 1 point on a share nine times in ten, but another choice of orbitals often changes a share by 10 to 60% of itself, and typically moves a centre by 0.1 eV, or by 0.3 for an early metal's d and 0.7 for a metal's p."}, "notes": ["Our DFT code projects the states on free atoms' orbitals, made orthogonal by Löwdin's method, and our own script averages over energy, so counts and shares are approximate.", "A shell's centre is the mean energy of the middle 80% of its filled states, over all its element's atoms, and its marks are the means around their 10% and 90% points. Its count includes its share of the bonds, so a formally empty shell has one too.", "What a shell has below the lowest energy that is counted, as in the 2s bands of N, O and F, is left out, so its count can be short.", "Energies are from the valence-band top, and states are counted down to −12 eV. A shell may have gaps between its marks, so its centre is a mean and needn't be a level. Weight in a distant band can pull a mark far out, and the centre too.", "The shares of the highest filled and the lowest empty state are means over any states that are degenerate with them. Those within 0.3 eV can differ, since a flatter band nearby can outweigh that state.", "The rest of the states lies in shells that aren't named, such as most elements' outer s, or in no orbital, as between the atoms. Most metals' empty p shells aren't projected on, so their neighbours' counts and shares take in part of that weight.", "The empty d shell of Ca is projected on for the shares, and not for the counts.", "The d shell of Ca is wide enough to take in part of the neighbours' states, so its weight in the filled states can be too high.", "These states are calculated without spin–orbit coupling, which would split Ta 5d.", "The remaining notes are on the crystal's structure and ground state.", "The gap in r²SCAN is typically 20 to 30% too narrow, by our tests.", "With spin–orbit coupling a gap in r²SCAN is usually too narrow, so it needn't be nearer the real one than the gap without."], "values": {"filled_shells": {"Ta 5d": {"electrons_per_atom": 2.9, "centre_eV": -2.61, "lower_mark_eV": -3.7, "upper_mark_eV": -1.3}, "N 2p": {"electrons_per_atom": 4.5, "centre_eV": -1.58, "lower_mark_eV": -3.3, "upper_mark_eV": -0.3}}, "shares_within_0.3_eV_of_the_valence_band_top_percent": {"N 2p": 85, "Ca 3d": 10, "Ta 5d": 1, "the rest": 3}, "shares_within_0.3_eV_of_the_conduction_band_bottom_percent": {"Ca 3d": 40, "Ta 5d": 35, "N 2p": 13, "the rest": 12}, "shares_of_the_highest_filled_state_percent": {"N 2p": 87, "Ca 3d": 10, "the rest": 2}, "shares_of_the_lowest_empty_state_percent": {"Ca 3d": 43, "Ta 5d": 42, "N 2p": 11, "the rest": 4}}, "structure": {"cell": {"a": 11.34, "b": 6.696, "c": 5.123}, "sites": [["Ca", "8b", 0.1648, 0.1637, 0], ["Ta", "4a", 0, 0.3408, 0.4668], ["N", "4a", 0, 0.3747, 0.0876], ["N", "8b", 0.1428, 0.1914, 0.5249]], "relaxed_in": "r²SCAN", "starting_structure": "a calculated one from the Alexandria database"}, "ground_state": {"method": "r²SCAN", "program": "our DFT code", "energy_above_hull_meV_per_atom": 0, "magnetic_order": "none"}, "run_times": {"this_property": ["Our DFT code, r²SCAN single point with density of states, 2 runs (12 atoms, 5×5×5 k-mesh, 1,100-point k-mesh for the density of states): 24 to 29 s each on 16 vCPUs (AMD EPYC).", "Of these, the runs added for the analysis of the shells (methods run: r²SCAN) used 7.7 vCPU-minutes.", "Of these, the runs added for the analysis of the band edges (methods run: r²SCAN) used 6.4 vCPU-minutes.", "A calculation may also rest on runs that weren't added for it."]}}